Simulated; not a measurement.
{"formula": "La5MgIn3", "space_group": "P6_3/mcm", "property": "Bader charges", "method": {"name": "r²SCAN, with Bader's analysis of the density", "program": "our DFT code", "known_error": "In our tests on over 100 crystals, our DFT code's and VASP's mean charges of an element differed by 0.01 e in the median, and by about 0.3 e at most, in perchlorates, where our DFT code's match a calculation with all the electrons."}, "notes": ["Sites are numbered by element in the order of the structure's list, and are given only where an element's atoms differ by 0.05 e or more.", "A Bader charge is not an oxidation state: in a salt it's usually smaller, and in an alloy it also counts how the atoms share the space.", "Our own script averages the atoms' charges, and gives any maximum of the density on a bond between two like atoms of a non-metal or metalloid to those atoms.", "Electrons between the atoms, as in an electride, count as an atom's unless the density has a maximum there."], "caution": "The crystal's structure or ground state is in some doubt; see the notes after the results.", "values": {"mean_charges_e": {"La": 0.99, "Mg": 0.21, "In": -1.72}, "charges_of_unlike_sites_e": {"La1": 0.85, "La2": 1.09}, "mean_basin_volumes_Å3": {"La": 28.2, "Mg": 23.8, "In": 41.2}}, "structure": {"cell": {"a": 9.801, "c": 6.934}, "sites": [["La", "4d", "1/3", "2/3", 0], ["La", "6g", 0.3126, 0, 0.25], ["Mg", "2b", 0, 0, 0], ["In", "6g", 0.6523, 0, 0.25]], "relaxed_in": "r²SCAN", "starting_structure": "a calculated one from the Alexandria database"}, "ground_state": {"method": "r²SCAN", "program": "our DFT code", "energy_above_hull_meV_per_atom": 40, "magnetic_order": "antiferromagnetic"}, "notes_on_the_results": {"notes": ["The remaining notes are on the crystal's structure and ground state.", "DFT often gives a metal weak moments that the real one lacks, so this one's may not be real."]}, "run_times": {"this_property": ["Our DFT code, r²SCAN single point with Bader charges, 2 runs (18 atoms, 175 k-points, spin-polarised): 2.2 to 2.4 min each on 16 vCPUs (AMD EPYC)."]}}